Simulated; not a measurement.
{"formula": "Mg14CdZnO16", "space_group": "Pmmm", "property": "electric field gradients and quadrupole couplings", "method": {"name": "r²SCAN", "program": "dft", "known_error": "In our tests on 74 crystals, 83 quadrupole couplings of various elements lay typically 10% from the measured ones, and within 25% four times in five, though small ones can be far off."}, "notes": ["The gradients are for atoms at rest. Vzz is the tensor's principal value of largest size. A coupling is the size of eQVzz/h, for the isotope's tabulated quadrupole moment Q (Stone, IAEA, INDC(NDS)-0833, 2021). A site's number counts its element's sites in the structure's order.", "The remaining notes are on the crystal's structure and ground state.", "The gap in r²SCAN is typically 20 to 30% too narrow, by our tests."], "caution": "Some of these results are doubtful; see the notes after them.", "structure": {"cell": {"a": 4.261, "b": 8.492, "c": 8.517}, "sites": [["Mg", "1a", 0, 0, 0], ["Mg", "1e", 0, 0.5, 0], ["Mg", "2o", 0.5, 0.2507, 0], ["Mg", "2p", 0.5, 0.2558, 0.5], ["Mg", "2s", 0.5, 0, 0.2448], ["Mg", "2t", 0.5, 0.5, 0.2494], ["Mg", "4u", 0, 0.2529, 0.2471], ["Cd", "1c", 0, 0, 0.5], ["Zn", "1g", 0, 0.5, 0.5], ["O", "1b", 0.5, 0, 0], ["O", "1d", 0.5, 0, 0.5], ["O", "1f", 0.5, 0.5, 0], ["O", "1h", 0.5, 0.5, 0.5], ["O", "2m", 0, 0.2517, 0], ["O", "2n", 0, 0.264, 0.5], ["O", "2q", 0, 0, 0.2352], ["O", "2r", 0, 0.5, 0.2429], ["O", "4v", 0.5, 0.2497, 0.251]], "relaxed_in": "r²SCAN", "starting_structure": "a calculated one from the Alexandria database"}, "values": {"sites": {"Mg1": {"Vzz_1e21_V_per_m2": -1.65, "asymmetry": 0.07, "isotope": "25Mg", "quadrupole_coupling_size_MHz": 7.92, "highest_NQR_line_MHz": 2.37}, "Mg2": {"Vzz_1e21_V_per_m2": -0.56, "asymmetry": 0.7, "isotope": "25Mg", "quadrupole_coupling_size_MHz": 2.71, "highest_NQR_line_MHz": 0.753}, "Mg3": {"Vzz_1e21_V_per_m2": 0.191, "asymmetry": 0.69, "isotope": "25Mg", "quadrupole_coupling_size_MHz": 0.92, "highest_NQR_line_MHz": 0.256}, "Mg4": {"Vzz_1e21_V_per_m2": 0.196, "asymmetry": 0.88, "isotope": "25Mg", "quadrupole_coupling_size_MHz": 0.942, "highest_NQR_line_MHz": 0.254}, "Mg5": {"Vzz_1e21_V_per_m2": -0.153, "asymmetry": 0.27, "isotope": "25Mg", "quadrupole_coupling_size_MHz": 0.738, "highest_NQR_line_MHz": 0.218}, "Mg6": {"Vzz_1e21_V_per_m2": -0.031, "asymmetry": 0.47, "isotope": "25Mg", "quadrupole_coupling_size_MHz": 0.148, "highest_NQR_line_MHz": 0.043}, "Mg7": {"Vzz_1e21_V_per_m2": -0.19, "asymmetry": 0.61, "isotope": "25Mg", "quadrupole_coupling_size_MHz": 0.913, "highest_NQR_line_MHz": 0.258}, "Cd": {"Vzz_1e21_V_per_m2": -7.79, "asymmetry": 0.09}, "Zn": {"Vzz_1e21_V_per_m2": -5.19, "asymmetry": 0.45, "Vzz_axis": "along b (towards a neighbouring O)", "isotope": "67Zn", "quadrupole_coupling_size_MHz": 15.3, "highest_NQR_line_MHz": 4.43}, "O1": {"Vzz_1e21_V_per_m2": 0.69, "asymmetry": 0.28, "isotope": "17O", "quadrupole_coupling_size_MHz": 0.424, "highest_NQR_line_MHz": 0.125}, "O2": {"Vzz_1e21_V_per_m2": 2.92, "asymmetry": 0.02, "isotope": "17O", "quadrupole_coupling_size_MHz": 1.81, "highest_NQR_line_MHz": 0.542}, "O3": {"Vzz_1e21_V_per_m2": -0.35, "asymmetry": 0.47, "isotope": "17O", "quadrupole_coupling_size_MHz": 0.219, "highest_NQR_line_MHz": 0.063}, "O4": {"Vzz_1e21_V_per_m2": 2.76, "asymmetry": 0.4, "isotope": "17O", "quadrupole_coupling_size_MHz": 1.71, "highest_NQR_line_MHz": 0.498}, "O5": {"Vzz_1e21_V_per_m2": 0.54, "asymmetry": 0.74, "isotope": "17O", "quadrupole_coupling_size_MHz": 0.335, "highest_NQR_line_MHz": 0.093}, "O6": {"Vzz_1e21_V_per_m2": 2.95, "asymmetry": 0.13, "isotope": "17O", "quadrupole_coupling_size_MHz": 1.82, "highest_NQR_line_MHz": 0.546}, "O7": {"Vzz_1e21_V_per_m2": 0.39, "asymmetry": 0.68, "isotope": "17O", "quadrupole_coupling_size_MHz": 0.239, "highest_NQR_line_MHz": 0.067}, "O8": {"Vzz_1e21_V_per_m2": 0.82, "asymmetry": 0.57, "isotope": "17O", "quadrupole_coupling_size_MHz": 0.505, "highest_NQR_line_MHz": 0.143}, "O9": {"Vzz_1e21_V_per_m2": -0.086, "asymmetry": 0.41, "isotope": "17O", "quadrupole_coupling_size_MHz": 0.053, "highest_NQR_line_MHz": 0.015}}}, "ground_state": {"method": "r²SCAN", "program": "dft", "energy_above_hull_meV_per_atom": 37, "magnetic_order": "none"}, "notes_on_the_results": {"notes": ["Where the asymmetry is near 1, Vzz's sign and axis say little."]}, "run_times": {"this_property": ["r²SCAN single point with electric field gradients (32 atoms, 108 k-points): 6 s on 16 vCPUs (AMD EPYC)."]}}